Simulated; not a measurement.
{"series": "Wet etching by HF, with 3 further water molecules: Si–NHSiH₃, with NH₂ or CH₃ on the centre", "what_changes": "the number of CH₃ groups on the centre", "about": "These values are gathered from the members' own records, and the series may have further members that aren't given here. A pair of members is compared in the methods that have both. The methods disagree on it if two put it in opposite orders, each by more than any stated margin, and it's otherwise too close to tell if one is within that margin. Signs are counted likewise. A percentage is null where the mean size is within the margin. Agreement between methods doesn't show that they're right.", "quantities": [{"quantity": "the free-energy barrier at 25 °C, in kJ/mol, as the largest rise from the separate reactants, their complex or an intermediate", "methods_and_checks": ["Each cluster is a free molecule, whose name gives the bond that breaks after a dash, or as atoms 1 and 2 of its SMILES, and one step's rate isn't a film's etch rate. The functionals' values are def2-TZVPD single points by PySCF 2.15.1, in SMD water unless another continuum is named, on B3LYP-D4's structures, which a learned potential proposed, and with B3LYP-D4's vibrations. Any CCSD(T) is Psi4 1.11's DLPNO, with MP2's correction to the basis limit and ωB97M-V's solvation. The separate reactants are the cluster alone, and the etchant with its waters, each at 1 mol/L but for water, which is pure. Every method's barrier is along the path whose top is the lowest found by ωB97M-V, though it may start from a minimum beside that path, and every method's highest free energy is on that same path, which needn't be the lowest by the other methods. These calculations missed their check against measurements. ωB97M-V's barriers are 13 kJ/mol (17%) off on average for molecules in water, and order 49 of 53 clearly different pairs rightly, but its differences are about as far off as the measured ones are large. Against films' etch rates it's 27 kJ/mol (30%) off for Si, Ge and their compounds, and 44 (54%) too low for metals' oxides. It orders only 24 of 35 clear pairs of films rightly, and wrongly makes nitride faster than silica in dilute HF, and Ge slower than Si in H₂O₂."]}, {"quantity": "the path's highest free energy above the separate reactants at 25 °C, in kJ/mol", "methods_and_checks": ["Each cluster is a free molecule, whose name gives the bond that breaks after a dash, or as atoms 1 and 2 of its SMILES, and one step's rate isn't a film's etch rate. The functionals' values are def2-TZVPD single points by PySCF 2.15.1, in SMD water unless another continuum is named, on B3LYP-D4's structures, which a learned potential proposed, and with B3LYP-D4's vibrations. Any CCSD(T) is Psi4 1.11's DLPNO, with MP2's correction to the basis limit and ωB97M-V's solvation. The separate reactants are the cluster alone, and the etchant with its waters, each at 1 mol/L but for water, which is pure. Every method's barrier is along the path whose top is the lowest found by ωB97M-V, though it may start from a minimum beside that path, and every method's highest free energy is on that same path, which needn't be the lowest by the other methods. These calculations missed their check against measurements. ωB97M-V's barriers are 13 kJ/mol (17%) off on average for molecules in water, and order 49 of 53 clearly different pairs rightly, but its differences are about as far off as the measured ones are large. Against films' etch rates it's 27 kJ/mol (30%) off for Si, Ge and their compounds, and 44 (54%) too low for metals' oxides. It orders only 24 of 35 clear pairs of films rightly, and wrongly makes nitride faster than silica in dilute HF, and Ge slower than Si in H₂O₂."], "members": [{"member": "Si(NH₂)₃–NHSiH₃", "ωB97M-V": 12.2, "PBE0-D3(BJ)": 12.6, "r²SCAN-D4": 5.3, "LC-ωPBE-D3(BJ)": 8.5, "CCSD(T)": 17.4, "ωB97M-V in C-PCM": 23.1}, {"member": "Si(CH₃)(NH₂)₂–NHSiH₃", "ωB97M-V": 23.8, "PBE0-D3(BJ)": 26.1, "r²SCAN-D4": 22.7, "LC-ωPBE-D3(BJ)": 20.5, "ωB97M-V in C-PCM": 39.0}, {"member": "Si(CH₃)₂(NH₂)–NHSiH₃", "ωB97M-V": 30.8, "PBE0-D3(BJ)": 29.6, "r²SCAN-D4": 19.2, "LC-ωPBE-D3(BJ)": 31.6, "ωB97M-V in C-PCM": 44.7}, {"member": "Si(CH₃)₃–NHSiH₃", "ωB97M-V": 41.7, "PBE0-D3(BJ)": 48.3, "r²SCAN-D4": 45.4, "LC-ωPBE-D3(BJ)": 39.9, "ωB97M-V in C-PCM": 65.2}], "agreement": {"margin": 4.0, "all methods": {"on_each_member's_sign": {"agree": 4, "disagree": 0}, "on_each_pair's_order": {"agree": 5, "disagree": 0, "too_close_to_tell": 1}}, "PBE0-D3(BJ) against ωB97M-V": {"on_each_member's_sign": {"agree": 4, "disagree": 0}, "on_each_pair's_order": {"agree": 5, "disagree": 0, "too_close_to_tell": 1}, "mean_difference": 2.02, "mean_absolute_difference_as_percent_of_the_mean_size": 9.7, "mean_absolute_difference_in_changes_between_members_as_percent_of_their_mean_size": 26.5}, "r²SCAN-D4 against ωB97M-V": {"on_each_member's_sign": {"agree": 4, "disagree": 0}, "on_each_pair's_order": {"agree": 5, "disagree": 0, "too_close_to_tell": 1}, "mean_difference": -3.98, "mean_absolute_difference_as_percent_of_the_mean_size": 21.5, "mean_absolute_difference_in_changes_between_members_as_percent_of_their_mean_size": 54.1}, "LC-ωPBE-D3(BJ) against ωB97M-V": {"on_each_member's_sign": {"agree": 4, "disagree": 0}, "on_each_pair's_order": {"agree": 6, "disagree": 0}, "mean_difference": -2.0, "mean_absolute_difference_as_percent_of_the_mean_size": 8.8, "mean_absolute_difference_in_changes_between_members_as_percent_of_their_mean_size": 15.7}, "ωB97M-V in C-PCM against ωB97M-V": {"on_each_member's_sign": {"agree": 4, "disagree": 0}, "on_each_pair's_order": {"agree": 6, "disagree": 0}, "mean_difference": 15.9, "mean_absolute_difference_as_percent_of_the_mean_size": 58.5, "mean_absolute_difference_in_changes_between_members_as_percent_of_their_mean_size": 40.9}}}, {"quantity": "the free energy of the whole reaction with the neutral reagent, between separate molecules with no explicit water at 25 °C, in kJ/mol", "methods_and_checks": ["Each cluster is a free molecule, whose name gives the bond that breaks after a dash, or as atoms 1 and 2 of its SMILES, and one step's rate isn't a film's etch rate. The functionals' values are def2-TZVPD single points by PySCF 2.15.1, in SMD water unless another continuum is named, on B3LYP-D4's structures, which a learned potential proposed, and with B3LYP-D4's vibrations. Any CCSD(T) is Psi4 1.11's DLPNO, with MP2's correction to the basis limit and ωB97M-V's solvation. The separate reactants are the cluster alone, and the etchant with its waters, each at 1 mol/L but for water, which is pure.", "Against eight measured equilibria, ωB97M-V's net reactions are 28 kJ/mol (109%) too favourable for the four in which HF replaces a borate's OH, and 6 (47%) off on average for the rest.", "Against the NBS tables (Wagman et al., J. Phys. Chem. Ref. Data 11, Suppl. 2, 1982), ωB97M-V in SMD hydrates a lone HF 14 kJ/mol (43%) too weakly, and a water 4 kJ/mol (16%) too strongly, which by itself makes the side with HF too high."], "members": [{"member": "Si(NH₂)₃–NHSiH₃", "ωB97M-V": -86.1, "PBE0-D3(BJ)": -81.1, "r²SCAN-D4": -89.2, "LC-ωPBE-D3(BJ)": -81.9, "CCSD(T)": -83.0, "ωB97M-V in C-PCM": -86.6}, {"member": "Si(CH₃)(NH₂)₂–NHSiH₃", "ωB97M-V": -87.0, "PBE0-D3(BJ)": -81.7, "r²SCAN-D4": -90.6, "LC-ωPBE-D3(BJ)": -82.3, "CCSD(T)": -84.4, "ωB97M-V in C-PCM": -87.7}, {"member": "Si(CH₃)₂(NH₂)–NHSiH₃", "ωB97M-V": -88.2, "PBE0-D3(BJ)": -82.3, "r²SCAN-D4": -91.3, "LC-ωPBE-D3(BJ)": -82.8, "CCSD(T)": -85.4, "ωB97M-V in C-PCM": -88.5}, {"member": "Si(CH₃)₃–NHSiH₃", "ωB97M-V": -83.9, "PBE0-D3(BJ)": -78.3, "r²SCAN-D4": -87.9, "LC-ωPBE-D3(BJ)": -78.2, "CCSD(T)": -80.8, "ωB97M-V in C-PCM": -85.0}], "agreement": {"margin": 4.0, "all methods": {"on_each_member's_sign": {"agree": 4, "disagree": 0}, "on_each_pair's_order": {"agree": 0, "disagree": 0, "too_close_to_tell": 6}}, "PBE0-D3(BJ) against ωB97M-V": {"on_each_member's_sign": {"agree": 4, "disagree": 0}, "on_each_pair's_order": {"agree": 0, "disagree": 0, "too_close_to_tell": 6}, "mean_difference": 5.45, "mean_absolute_difference_as_percent_of_the_mean_size": 6.3, "mean_absolute_difference_in_changes_between_members_as_percent_of_their_mean_size": null}, "r²SCAN-D4 against ωB97M-V": {"on_each_member's_sign": {"agree": 4, "disagree": 0}, "on_each_pair's_order": {"agree": 0, "disagree": 0, "too_close_to_tell": 6}, "mean_difference": -3.45, "mean_absolute_difference_as_percent_of_the_mean_size": 4.0, "mean_absolute_difference_in_changes_between_members_as_percent_of_their_mean_size": null}, "LC-ωPBE-D3(BJ) against ωB97M-V": {"on_each_member's_sign": {"agree": 4, "disagree": 0}, "on_each_pair's_order": {"agree": 1, "disagree": 0, "too_close_to_tell": 5}, "mean_difference": 5.0, "mean_absolute_difference_as_percent_of_the_mean_size": 5.8, "mean_absolute_difference_in_changes_between_members_as_percent_of_their_mean_size": null}, "CCSD(T) against ωB97M-V": {"on_each_member's_sign": {"agree": 4, "disagree": 0}, "on_each_pair's_order": {"agree": 1, "disagree": 0, "too_close_to_tell": 5}, "mean_difference": 2.9, "mean_absolute_difference_as_percent_of_the_mean_size": 3.4, "mean_absolute_difference_in_changes_between_members_as_percent_of_their_mean_size": null}, "ωB97M-V in C-PCM against ωB97M-V": {"on_each_member's_sign": {"agree": 4, "disagree": 0}, "on_each_pair's_order": {"agree": 0, "disagree": 0, "too_close_to_tell": 6}, "mean_difference": -0.65, "mean_absolute_difference_as_percent_of_the_mean_size": 0.8, "mean_absolute_difference_in_changes_between_members_as_percent_of_their_mean_size": null}}}]}